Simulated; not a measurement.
{"formula": "La5Pd2Pt5", "space_group": "C2/m", "property": "electric field gradients and quadrupole couplings", "method": {"name": "r²SCAN", "program": "our DFT code", "known_error": "These runs use's own PAW data, which differ from the ground state's."}, "notes": ["The gradients are for atoms at rest. Vzz is the tensor's principal value of largest size. A coupling is the size of eQVzz/h, for the isotope's tabulated quadrupole moment Q (Stone, IAEA, INDC(NDS)-0833, 2021). A site's number counts its element's sites in the structure's order.", "Spin–orbit coupling is left out, which can move the gradients at and beside Pt. In our tests it moved some heavy elements' by next to nothing, and Bi's in Bi₂Se₃ by over half.", "At La1, La2, La3 and Pd, a coarser mesh of k-points may change the gradient by up to a quarter, or by 0.04 × 10²¹ V/m² where it is small."], "caution": "Some of these results are doubtful; see the notes after them.", "values": {"sites": {"La1": {"Vzz_1e21_V_per_m2": 4.98, "asymmetry": 0.73, "isotope": "139La", "quadrupole_coupling_size_MHz": 24.8, "highest_NQR_line_MHz": 5.02}, "La2": {"Vzz_1e21_V_per_m2": 10.3, "asymmetry": 0.38, "isotope": "139La", "quadrupole_coupling_size_MHz": 51.3, "highest_NQR_line_MHz": 10.8}, "La3": {"Vzz_1e21_V_per_m2": -6.09, "asymmetry": 0.84, "isotope": "139La", "quadrupole_coupling_size_MHz": 30.3, "highest_NQR_line_MHz": 6.0}, "Pd": {"Vzz_1e21_V_per_m2": 10.8, "asymmetry": 0.38, "isotope": "105Pd", "quadrupole_coupling_size_MHz": 172, "highest_NQR_line_MHz": 50.1}, "Pt1": {"Vzz_1e21_V_per_m2": -39.1, "asymmetry": 0.18, "Vzz_axis": "at 15° to its shortest bond (to Pt)"}, "Pt2": {"Vzz_1e21_V_per_m2": -33.6, "asymmetry": 0.95, "Vzz_axis": "towards a neighbouring Pt"}, "Pt3": {"Vzz_1e21_V_per_m2": -20.1, "asymmetry": 0.16, "Vzz_axis": "at 18° to its shortest bond (to Pd)"}}}, "structure": {"cell": {"a": 15.533, "b": 4.097, "c": 11.442, "beta": 128.02}, "sites": [["La", "2a", 0, 0, 0], ["La", "4i", 0.1019, 0, 0.4176], ["La", "4i", 0.1957, 0, 0.8228], ["Pd", "4i", 0.3635, 0, 0.7486], ["Pt", "2d", 0, 0.5, 0.5], ["Pt", "4i", 0.2774, 0, 0.3417], ["Pt", "4i", 0.4188, 0, 0.1244]], "relaxed_in": "r²SCAN", "starting_structure": "a calculated one from the Alexandria database"}, "ground_state": {"method": "r²SCAN", "program": "our DFT code", "energy_above_hull_meV_per_atom": 45, "magnetic_order": "none"}, "notes_on_the_results": {"notes": ["By Löwdin's projections in our DFT code, Pt1's d orbitals hold 9.05 electrons, and dxy + dx²−y² − (dxz + dyz)/2 − dz² is +0.07, with z along the axis of Vzz; Pt2's d orbitals hold 9.03 electrons, and dxy + dx²−y² − (dxz + dyz)/2 − dz² is +0.02, with z along the axis of Vzz; Pt3's d orbitals hold 9.06 electrons, and dxy + dx²−y² − (dxz + dyz)/2 − dz² is +0.04, with z along the axis of Vzz. These counts move charge from anions to cations, so they compare only between sites with like neighbours, and to about 0.03 electron. A positive imbalance makes Vzz more positive, but uneven p orbitals, which aren't counted, often outweigh it.", "The gradient at Pd, Pt1, Pt2 and Pt3 is what is left of large parts that cancel. In our repeats of gradients over 0.3 × 10²¹ V/m² that passed our other checks, our DFT code's and VASP's sizes differed by over a quarter at 3 of 36 sites of Pd.", "We haven't compared a gradient at Pt1, Pt2 and Pt3 with measurement, so the known error doesn't cover it.", "Where the asymmetry is near 1, Vzz's sign and axis say little."]}, "run_times": {"this_property": ["Our DFT code, r²SCAN single point with electric field gradients (12 atoms, 756 k-points): 77 s on 16 vCPUs (Intel Xeon).", "Our DFT code, r²SCAN single point with electric field gradients on a coarser k-mesh as a check (12 atoms, 375 k-points): 2.5 min on 4 vCPUs (Intel Xeon).", "Our DFT code, r²SCAN single point (12 atoms, 375 k-points): 40 s on 16 vCPUs (Intel Xeon).", "Together these used 41 vCPU-minutes."]}}